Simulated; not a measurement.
{"formula": "Na2Ti6O13", "space_group": "C2/m", "property": "relaxed structure and ground state", "method": {"name": "optB88-vdW", "program": "VASP 6.6.1", "in_general": "The crystal is relaxed with density functional theory in VASP, a plane-wave PAW code, using optB88-vdW, a nonlocal van der Waals functional, with spin. DFT starts from a learned potential's guess (PET-MAD or PET-OMat) where that lies near the starting structure, and from the starting structure too where the guess goes far. A few collinear magnetic orders are tried wherever a moment survives, and the relaxation keeps the starting symmetry unless such an order lowers it. All this is at 0 K, for perfectly ordered crystals, without zero-point energy, spin–orbit coupling or a Hubbard U. VASP gives the energies, forces and stresses, and our own optimiser moves the atoms and the cell, with the stress corrected for the finite cutoff."}, "values": {"volume_Å3_per_atom": 12.31, "density_g_per_cm3": 3.47, "formation_energy_eV_per_atom": -3.162, "band_gap_eV": 3.01, "least_direct_gap_eV": 3.02, "magnetic_order": "none"}, "structure": {"cell": {"a": 15.128, "b": 3.742, "c": 9.245, "beta": 98.82}, "sites": [["Na", "4i", 0.4618, 0, 0.2689], ["Ti", "4i", 0.1147, 0, 0.0962], ["Ti", "4i", 0.1649, 0, 0.4359], ["Ti", "4i", 0.2269, 0, 0.7692], ["O", "2a", 0, 0, 0], ["O", "4i", 0.069, 0, 0.2926], ["O", "4i", 0.1253, 0, 0.6148], ["O", "4i", 0.1632, 0, 0.9138], ["O", "4i", 0.2408, 0, 0.2471], ["O", "4i", 0.2978, 0, 0.5706], ["O", "4i", 0.3562, 0, 0.8812]], "relaxed_in": "optB88-vdW", "starting_structure": "a measured one from the Crystallography Open Database", "before_relaxation": {"space_group": "C2/m", "cell": {"a": 15.11, "b": 3.744, "c": 9.169, "beta": 98.98}, "sites": [["Na", "4i", 0.4611, 0, 0.2658], ["Ti", "4i", 0.1144, 0, 0.0973], ["Ti", "4i", 0.1663, 0, 0.4364], ["Ti", "4i", 0.228, 0, 0.7709], ["O", "2a", 0, 0, 0], ["O", "4i", 0.0705, 0, 0.2924], ["O", "4i", 0.1266, 0, 0.6141], ["O", "4i", 0.1637, 0, 0.9132], ["O", "4i", 0.24, 0, 0.2447], ["O", "4i", 0.297, 0, 0.5713], ["O", "4i", 0.3567, 0, 0.883]]}}, "measured": ["Measured at an unlisted temperature: a = 15.110 Å, b = 3.744 Å, c = 9.169 Å and β = 98.98° (Kataoka et al., Chemistry of Materials, 2011; COD 4000748). The relaxed volume is 0.9% larger. In the measured cell, the relaxed fractional coordinates put every atom within 0.03 Å of its measured place."], "notes_on_the_results": {"notes": ["Relaxed Na₂Ti₆O₁₃: space group C2/m, 21 atoms in the primitive cell, 12.31 Å³ per atom, 3.47 g/cm³", "Neighbours: Na has 6 O (2 at 2.46, 2 at 2.61 and 2 at 2.99 Å) [4 more O at 3.23 to 3.32 Å]. Ti1 and Ti3 have 6 O at 1.76 to 2.26 Å [TiO₆ octahedron, uneven bonds, angles 77 to 104°]. Ti2 has 6 O (4 at 1.81 to 1.96 and 2 at 2.20 to 2.23 Å) [TiO₆ octahedron, uneven bonds, angles 77 to 109°]. O1 has 2 Ti at 1.82 Å (180° apart). O2 has 2 Ti at 1.81 and 2.04 Å (108° apart) and 2 Na at 2.46 Å. O3 has 2 Ti at 1.84 and 1.93 Å (109° apart) and 2 Na at 2.61 Å. O4 has 2 Ti at 1.76 and 1.94 Å (169° apart) and 2 Na at 2.99 Å. O5 and O6 have 4 Ti (2 at 1.95 to 1.96 and 2 at 2.18 to 2.26 Å, the nearest two 146 to 148° apart). O7 has 3 Ti (2 at 1.93 and 1 at 2.07 Å). The shortest Ti–Ti distance is 3.08 Å, Na–Ti 3.39 Å and Na–Na 3.74 Å.", "Formation energy: −3.162 eV per atom, from bcc Na (space group Im-3m), hcp Ti (space group P6_3/mmc) and O₂ molecules.", "Magnetism: no moments survive from a start with parallel spins.", "Band gap (optB88-vdW): 3.01 eV, indirect, from a point near k = (0.32, 0.42, −0.27) to a point near k = (1, 0.33, 0). The least direct gap is 3.02 eV, at a point near k = (1, 0.34, 0). Here k is in the reciprocal axes of the conventional cell."]}, "run_times": {"this_calculation": ["VASP, optB88-vdW single point, 2 runs (21 atoms): 73 s (25 k-points, spin-polarised, light settings) and 2.5 min (80 k-points) on 32 vCPUs.", "The learned potential PET-OMat, finite-difference Hessian to precondition DFT's relaxation (21 atoms): 15 s on 4 vCPUs (AMD EPYC).", "VASP, optB88-vdW relaxation (21 atoms, 25 k-points, 5 steps): 3.4 min on 32 vCPUs (AMD EPYC).", "VASP, optB88-vdW single point with band energies (21 atoms, 40 k-points, bands at 149 k-points): 7.2 min on 32 vCPUs (Intel Xeon).", "Together these used 7.6 vCPU-hours."]}}